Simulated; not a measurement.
{"series": "Selective deposition: a molecule's loss from a layer of each inhibitor on bare C54-TiSi₂(001), by heat", "what_changes": "the inhibitor", "about": "These values are gathered from the members' own records, and the series may have further members that aren't given here. A pair of members is compared in the methods that have both. The methods disagree on it if two put it in opposite orders, each by more than any stated margin, and it's otherwise too close to tell if one is within that margin. Signs are counted likewise. A percentage is null where the mean size is within the margin. Agreement between methods doesn't show that they're right.", "quantities": [{"quantity": "the energy of the fastest reaction's top, from the reactants, in eV", "methods_and_checks": ["Each member is the first loss from one small, full layer, of a molecule from its better-held half (or of the nearest pairs, for a disulfide). A molecule's going back as it came is left out of the losses by heat. Which sorts were searched depends on what lies near those molecules, such as a proton of the face's, so a difference between members may be their packings' doing. A lower path, or another reaction altogether, may exist. Plane-wave PAW DFT on slabs in the DFT code. Learned potentials proposed the structures, r²SCAN+rVV10 converged them, and any other method is a single point on those. Energies have no zero-point terms. The fastest of the searched reactions is taken for each member, by transition-state theory at 250 °C and 10 Pa, so its sort can change along the series. No rate can exceed the gas's collisions with a site. A star marks what is bound to the surface, and an amorphous face is one small patch, whose sites may not be typical. A product can fall back until its by-product leaves, or until a further step uses it up, which is assumed to take a second. An H atom that splits off an arriving molecule on a metal is assumed not to return. This method's transition states missed our check against measurements: r²SCAN+rVV10 put 18 of 19, mostly of small molecules on silicon and metals, lower against the gas than experiments do, and was off by 0.38 eV on average (76% of their mean size, or 3.7 decades in a rate at 250 °C), and rev-vdW-DF2 by 0.30 eV (59%). A second check judged r²SCAN+rVV10's mean errors by pass marks that we fixed beforehand. Its measurements are mostly of small molecules, and its desorptions mostly of weakly bound ones, near 200 K. The 55 free-energy barriers to desorption from metals were 22% off, mostly too high, which passes, but is no better than guessing one value for all (rev-vdW-DF2 was 30% off, mostly too low, and misses). Without Au and Ag r²SCAN+rVV10's error is 32%, which would miss. The 31 on bare oxides and graphite were 18% off, which passes (rev-vdW-DF2 was 29% off, and misses). The 20 prefactors of desorption were 1.5 decades off, mostly too high, which only just passes, but is no better than guessing one value for all. The 16 free-energy barriers to a first reaction on metals were 26% off, mostly too low, which misses (rev-vdW-DF2 was 26% off, mostly too low, and misses). The 14 free-energy barriers to a layer's decomposition on metals were 51% off, mostly too high, which misses, and is no better than guessing one value for all (rev-vdW-DF2 was 50% off, and misses). The worst was four times too high, in a perfect layer that left its fragments no free site, and 3 more layers gave no value. The 10 chances that a precursor reacts at a collision were 4.2 decades off, too high in 8, which misses, and is no better than guessing one value for all (rev-vdW-DF2 was 4.0 decades off, too high in 8, and misses). About half of those references are our estimates from the dose that saturates a face, whereas the calculation is for its best site. The 12 chances that H₂ or CH₄ reacts at a collision with a metal were 1.6 decades off, too high in 12, which passes (rev-vdW-DF2 was 1.0 decades off, too high in 10, and passes). The 43 full layers' densities were 27% off, which misses. On metals the outcome was right for 42 of 43 molecules that react on heating, and 18 of 27 that leave whole, which misses. Another 5 of its slowest cases hadn't ended. No rate was checked for a precursor of Mo, Ru or Hf, on a native oxide, or for any precursor on a layer. These are calculated steps on ideal slabs, and no forecast of whether or where a film grows, even where the methods agree. A rule that we built on such steps called 22 of 50 published cases of selective deposition rightly (44%), where always saying “no selectivity” gets 25."], "members": [{"member": "AcOH [acetic acid]", "note": "C₂H₃O₂* → C₂H₃O* + O*. The path rises to its products with no saddle. In C₂H₃O₂* → C₂H₃O* + O* nothing was followed to the gas. Its products lie where the path ended, which may be far above their lowest places. So the molecule may decompose nearly as fast as it crosses that top. An acid's layer on a metal may also decompose by C–H scission, which wasn't searched, and so may go far sooner than this."}, {"member": "BuPO₃H₂ [butylphosphonic acid]", "note": "C₄H₁₀O₃P* → C₄H₁₀O₂P* + O*. In C₄H₁₀O₃P* → C₄H₁₀O₂P* + O* nothing was followed to the gas. Its products lie where the path ended, which may be far above their lowest places. So the molecule may decompose nearly as fast as it crosses that top. In C₄H₁₀O₃P* → C₄H₉* + HO₃P* nothing was followed to the gas. Its products lie where the path ended, which may be far above their lowest places. So the molecule may decompose nearly as fast as it crosses that top. An acid's layer on a metal may also decompose by C–H scission, which wasn't searched, and so may go far sooner than this.", "r²SCAN+rVV10": 1.73, "rev-vdW-DF2": 1.5, "optB88-vdW": 1.59}, {"member": "BuSH [butanethiol]", "note": "C₄H₉S* → C₄H₉* + S*. This scission counts as the fastest, as its top is crossed far more often than any other loss is completed. The layer is crowded, in that its weakest molecule gains 0.7 eV less than a lone one in r²SCAN+rVV10. Any one molecule's loss can relieve that, so a fast loss may only thin the layer. In C₄H₉S* → C₄H₉* + S* nothing was followed to the gas. Its products were reached by no joined path, and may still lie far above their lowest places. So the molecule may decompose nearly as fast as it crosses that top.", "r²SCAN+rVV10": 0.97, "rev-vdW-DF2": 1.0, "optB88-vdW": 0.97}, {"member": "EtOH [ethanol]", "note": "C₂H₅O* → C₂H₄ + OH*. The layer is crowded, in that its weakest molecule gains 1.0 eV less than a lone one in r²SCAN+rVV10. Any one molecule's loss can relieve that, so a fast loss may only thin the layer. In C₂H₅O* → C₂H₅* + O* nothing was followed to the gas. Its products were reached by no joined path, and may still lie far above their lowest places. So the molecule may decompose nearly as fast as it crosses that top. ", "r²SCAN+rVV10": 1.69, "rev-vdW-DF2": 1.65, "optB88-vdW": 1.67}, {"member": "Si(nPr)(OMe)₃ [trimethoxy(propyl)silane]", "note": "C₅H₁₃O₂Si* → C₃H₇* + C₂H₆O₂Si*. Bonds other than its own changed too, and the energies include that. In C₅H₁₃O₂Si* → C₃H₇* + C₂H₆O₂Si* nothing was followed to the gas. Its products lie where the path ended, which may be far above their lowest places. So the molecule may decompose nearly as fast as it crosses that top. Its molecules also rest on the face by a fully bonded N, O or S. Scissions at that atom weren't searched, so the layer may go far sooner than this.", "r²SCAN+rVV10": 1.88, "rev-vdW-DF2": 1.76, "optB88-vdW": 1.88}, {"member": "SiMe₂(NMe₂)₂ [bis(dimethylamino)dimethylsilane]", "note": "C₄H₁₂NSi* → CH₃* + C₃H₉NSi*. In C₄H₁₂NSi* → CH₃* + C₃H₉NSi* nothing was followed to the gas. Its products lie where the path ended, which may be far above their lowest places. So the molecule may decompose nearly as fast as it crosses that top. Only the scission of one of each molecule's Si–C bonds was searched. Its other bonds may part far sooner.", "r²SCAN+rVV10": 1.02, "rev-vdW-DF2": 0.98, "optB88-vdW": 1.07}, {"member": "SiMe₃(NMe₂) [(dimethylamino)trimethylsilane]", "note": "C₅H₁₄NSi* → CH₂* + C₄H₁₂NSi*. Bonds other than its own changed too, and the energies include that. In C₅H₁₄NSi* → CH₂* + C₄H₁₂NSi* nothing was followed to the gas. Its products lie where the path ended, which may be far above their lowest places. So the molecule may decompose nearly as fast as it crosses that top. Only the scission of one of each molecule's Si–C bonds was searched. Its other bonds may part far sooner.", "r²SCAN+rVV10": 1.0, "rev-vdW-DF2": 0.86, "optB88-vdW": 0.95}, {"member": "butanal", "note": "C₄H₇O* → C₃H₇* + CO*. In C₄H₇O* → C₃H₇* + CO* nothing was followed to the gas. Its products lie where the path ended, which may be far above their lowest places. So the molecule may decompose nearly as fast as it crosses that top.", "r²SCAN+rVV10": 1.55, "rev-vdW-DF2": 1.47, "optB88-vdW": 1.45}], "agreement": {"margin": 0.03, "all methods": {"on_each_member's_sign": {"agree": 7, "disagree": 0}, "on_each_pair's_order": {"agree": 16, "disagree": 1, "too_close_to_tell": 4}}, "rev-vdW-DF2 against r²SCAN+rVV10": {"on_each_member's_sign": {"agree": 7, "disagree": 0}, "on_each_pair's_order": {"agree": 16, "disagree": 1, "too_close_to_tell": 4}, "mean_difference": -0.0886, "mean_absolute_difference_as_percent_of_the_mean_size": 6.9, "mean_absolute_difference_in_changes_between_members_as_percent_of_their_mean_size": 21.8}, "optB88-vdW against r²SCAN+rVV10": {"on_each_member's_sign": {"agree": 7, "disagree": 0}, "on_each_pair's_order": {"agree": 18, "disagree": 1, "too_close_to_tell": 2}, "mean_difference": -0.0371, "mean_absolute_difference_as_percent_of_the_mean_size": 3.7, "mean_absolute_difference_in_changes_between_members_as_percent_of_their_mean_size": 16.9}}}, {"quantity": "the fastest reaction's effective free-energy barrier G at 250 °C, in eV, such that its rate for a site is (kT/h) exp(−G/kT)", "methods_and_checks": ["Each member is the first loss from one small, full layer, of a molecule from its better-held half (or of the nearest pairs, for a disulfide). A molecule's going back as it came is left out of the losses by heat. Which sorts were searched depends on what lies near those molecules, such as a proton of the face's, so a difference between members may be their packings' doing. A lower path, or another reaction altogether, may exist. Plane-wave PAW DFT on slabs in the DFT code. Learned potentials proposed the structures, r²SCAN+rVV10 converged them, and any other method is a single point on those. Energies have no zero-point terms. The fastest of the searched reactions is taken for each member, by transition-state theory at 250 °C and 10 Pa, so its sort can change along the series. No rate can exceed the gas's collisions with a site. A star marks what is bound to the surface, and an amorphous face is one small patch, whose sites may not be typical. A product can fall back until its by-product leaves, or until a further step uses it up, which is assumed to take a second. An H atom that splits off an arriving molecule on a metal is assumed not to return. This method's transition states missed our check against measurements: r²SCAN+rVV10 put 18 of 19, mostly of small molecules on silicon and metals, lower against the gas than experiments do, and was off by 0.38 eV on average (76% of their mean size, or 3.7 decades in a rate at 250 °C), and rev-vdW-DF2 by 0.30 eV (59%). A second check judged r²SCAN+rVV10's mean errors by pass marks that we fixed beforehand. Its measurements are mostly of small molecules, and its desorptions mostly of weakly bound ones, near 200 K. The 55 free-energy barriers to desorption from metals were 22% off, mostly too high, which passes, but is no better than guessing one value for all (rev-vdW-DF2 was 30% off, mostly too low, and misses). Without Au and Ag r²SCAN+rVV10's error is 32%, which would miss. The 31 on bare oxides and graphite were 18% off, which passes (rev-vdW-DF2 was 29% off, and misses). The 20 prefactors of desorption were 1.5 decades off, mostly too high, which only just passes, but is no better than guessing one value for all. The 16 free-energy barriers to a first reaction on metals were 26% off, mostly too low, which misses (rev-vdW-DF2 was 26% off, mostly too low, and misses). The 14 free-energy barriers to a layer's decomposition on metals were 51% off, mostly too high, which misses, and is no better than guessing one value for all (rev-vdW-DF2 was 50% off, and misses). The worst was four times too high, in a perfect layer that left its fragments no free site, and 3 more layers gave no value. The 10 chances that a precursor reacts at a collision were 4.2 decades off, too high in 8, which misses, and is no better than guessing one value for all (rev-vdW-DF2 was 4.0 decades off, too high in 8, and misses). About half of those references are our estimates from the dose that saturates a face, whereas the calculation is for its best site. The 12 chances that H₂ or CH₄ reacts at a collision with a metal were 1.6 decades off, too high in 12, which passes (rev-vdW-DF2 was 1.0 decades off, too high in 10, and passes). The 43 full layers' densities were 27% off, which misses. On metals the outcome was right for 42 of 43 molecules that react on heating, and 18 of 27 that leave whole, which misses. Another 5 of its slowest cases hadn't ended. No rate was checked for a precursor of Mo, Ru or Hf, on a native oxide, or for any precursor on a layer. These are calculated steps on ideal slabs, and no forecast of whether or where a film grows, even where the methods agree. A rule that we built on such steps called 22 of 50 published cases of selective deposition rightly (44%), where always saying “no selectivity” gets 25."], "members": [{"member": "AcOH [acetic acid]", "note": "C₂H₃O₂* → C₂H₃O* + O*. The path rises to its products with no saddle. No value is given, since a reaction is crossed far faster than any lasts, so that the rate would rest on what happens next. In C₂H₃O₂* → C₂H₃O* + O* nothing was followed to the gas. Its products lie where the path ended, which may be far above their lowest places. So the molecule may decompose nearly as fast as it crosses that top. An acid's layer on a metal may also decompose by C–H scission, which wasn't searched, and so may go far sooner than this."}, {"member": "BuPO₃H₂ [butylphosphonic acid]", "note": "C₄H₁₀O₃P* → C₄H₁₀O₂P* + O*. In r²SCAN+rVV10 that rate is 10^-3.4 s⁻¹. In C₄H₁₀O₃P* → C₄H₁₀O₂P* + O* nothing was followed to the gas. Its products lie where the path ended, which may be far above their lowest places. So the molecule may decompose nearly as fast as it crosses that top. In C₄H₁₀O₃P* → C₄H₉* + HO₃P* nothing was followed to the gas. Its products lie where the path ended, which may be far above their lowest places. So the molecule may decompose nearly as fast as it crosses that top. An acid's layer on a metal may also decompose by C–H scission, which wasn't searched, and so may go far sooner than this.", "r²SCAN+rVV10": 1.7, "rev-vdW-DF2": 1.56, "optB88-vdW": 1.6}, {"member": "BuSH [butanethiol]", "note": "C₄H₉S* → C₄H₉* + S*. No value is given, since a reaction is crossed far faster than any lasts, so that the rate would rest on what happens next. This scission counts as the fastest, as its top is crossed far more often than any other loss is completed. The layer is crowded, in that its weakest molecule gains 0.7 eV less than a lone one in r²SCAN+rVV10. Any one molecule's loss can relieve that, so a fast loss may only thin the layer. In C₄H₉S* → C₄H₉* + S* nothing was followed to the gas. Its products were reached by no joined path, and may still lie far above their lowest places. So the molecule may decompose nearly as fast as it crosses that top."}, {"member": "EtOH [ethanol]", "note": "C₂H₅O* → C₂H₄ + OH*. In r²SCAN+rVV10 that rate is 10^-1.4 s⁻¹. The layer is crowded, in that its weakest molecule gains 1.0 eV less than a lone one in r²SCAN+rVV10. Any one molecule's loss can relieve that, so a fast loss may only thin the layer. In C₂H₅O* → C₂H₅* + O* nothing was followed to the gas. Its products were reached by no joined path, and may still lie far above their lowest places. So the molecule may decompose nearly as fast as it crosses that top. ", "r²SCAN+rVV10": 1.49, "rev-vdW-DF2": 1.45, "optB88-vdW": 1.47}, {"member": "Si(nPr)(OMe)₃ [trimethoxy(propyl)silane]", "note": "C₅H₁₃O₂Si* → C₃H₇* + C₂H₆O₂Si*. Bonds other than its own changed too, and the energies include that. No value is given, since a reaction is crossed far faster than any lasts, so that the rate would rest on what happens next. In C₅H₁₃O₂Si* → C₃H₇* + C₂H₆O₂Si* nothing was followed to the gas. Its products lie where the path ended, which may be far above their lowest places. So the molecule may decompose nearly as fast as it crosses that top. Its molecules also rest on the face by a fully bonded N, O or S. Scissions at that atom weren't searched, so the layer may go far sooner than this."}, {"member": "SiMe₂(NMe₂)₂ [bis(dimethylamino)dimethylsilane]", "note": "C₄H₁₂NSi* → CH₃* + C₃H₉NSi*. No value is given, since a reaction is crossed far faster than any lasts, so that the rate would rest on what happens next. In C₄H₁₂NSi* → CH₃* + C₃H₉NSi* nothing was followed to the gas. Its products lie where the path ended, which may be far above their lowest places. So the molecule may decompose nearly as fast as it crosses that top. Only the scission of one of each molecule's Si–C bonds was searched. Its other bonds may part far sooner."}, {"member": "SiMe₃(NMe₂) [(dimethylamino)trimethylsilane]", "note": "C₅H₁₄NSi* → CH₂* + C₄H₁₂NSi*. Bonds other than its own changed too, and the energies include that. No value is given, since a reaction is crossed far faster than any lasts, so that the rate would rest on what happens next. In C₅H₁₄NSi* → CH₂* + C₄H₁₂NSi* nothing was followed to the gas. Its products lie where the path ended, which may be far above their lowest places. So the molecule may decompose nearly as fast as it crosses that top. Only the scission of one of each molecule's Si–C bonds was searched. Its other bonds may part far sooner."}, {"member": "butanal", "note": "C₄H₇O* → C₃H₇* + CO*. No value is given, since a reaction is crossed far faster than any lasts, so that the rate would rest on what happens next. In C₄H₇O* → C₃H₇* + CO* nothing was followed to the gas. Its products lie where the path ended, which may be far above their lowest places. So the molecule may decompose nearly as fast as it crosses that top."}], "agreement": {"margin": 0.05, "all methods": {"on_each_member's_sign": {"agree": 2, "disagree": 0}, "on_each_pair's_order": {"agree": 1, "disagree": 0}}, "rev-vdW-DF2 against r²SCAN+rVV10": {"on_each_member's_sign": {"agree": 2, "disagree": 0}, "on_each_pair's_order": {"agree": 1, "disagree": 0}, "mean_difference": -0.09, "mean_absolute_difference_as_percent_of_the_mean_size": 5.6, "mean_absolute_difference_in_changes_between_members_as_percent_of_their_mean_size": 47.6}, "optB88-vdW against r²SCAN+rVV10": {"on_each_member's_sign": {"agree": 2, "disagree": 0}, "on_each_pair's_order": {"agree": 1, "disagree": 0}, "mean_difference": -0.06, "mean_absolute_difference_as_percent_of_the_mean_size": 3.8, "mean_absolute_difference_in_changes_between_members_as_percent_of_their_mean_size": 38.1}}}]}